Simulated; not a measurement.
{"formula": "MgNi5As2", "space_group": "Immm", "property": "electric field gradients and quadrupole couplings", "method": {"name": "r²SCAN", "program": "our DFT code", "known_error": "In our tests on 74 crystals, 83 quadrupole couplings of various elements lay typically 10% from the measured ones, and within 25% four times in five, though small ones can be far off."}, "notes": ["The gradients are for atoms at rest. Vzz is the tensor's principal value of largest size. A coupling is the size of eQVzz/h, for the isotope's tabulated quadrupole moment Q (Stone, IAEA, INDC(NDS)-0833, 2021). A site's number counts its element's sites in the structure's order."], "caution": "Some of these results are doubtful; see the notes after them.", "structure": {"cell": {"a": 3.513, "b": 6.618, "c": 9.06}, "sites": [["Mg", "2a", 0, 0, 0], ["Ni", "2d", 0.5, 0, 0.5], ["Ni", "8l", 0, 0.1923, 0.3595], ["As", "4j", 0.5, 0, 0.2464]], "relaxed_in": "r²SCAN", "starting_structure": "a calculated one from the Alexandria database"}, "values": {"sites": {"Mg": {"Vzz_1e21_V_per_m2": 1.05, "asymmetry": 0.73, "isotope": "25Mg", "quadrupole_coupling_size_MHz": 5.06, "highest_NQR_line_MHz": 1.4}, "Ni1": {"Vzz_1e21_V_per_m2": 3.81, "asymmetry": 0.31, "isotope": "61Ni", "quadrupole_coupling_size_MHz": 14.9, "highest_NQR_line_MHz": 7.58}, "Ni2": {"Vzz_1e21_V_per_m2": -1.9, "asymmetry": 0.28, "isotope": "61Ni", "quadrupole_coupling_size_MHz": 7.45, "highest_NQR_line_MHz": 3.78}, "As": {"Vzz_1e21_V_per_m2": 6.59, "asymmetry": 0.95, "Vzz_axis": "along a", "isotope": "75As", "quadrupole_coupling_size_MHz": 49.6, "highest_NQR_line_MHz": 28.3}}}, "ground_state": {"method": "r²SCAN", "program": "our DFT code", "energy_above_hull_meV_per_atom": 41, "magnetic_order": "none"}, "notes_on_the_results": {"notes": ["By Löwdin's projections, As's p orbital along the axis of Vzz holds 1.31 electrons, and the two across it 1.36 each on average. These counts move charge from anions to cations, so they compare only between sites with like neighbours, and to about 0.03 electron. In our tests an imbalance of under 0.2 electron followed the gradient poorly.", "The gradient at Ni1 and Ni2 is less sure than the known error says. In our repeats of gradients over 0.3 × 10²¹ V/m² that passed our other checks, our DFT code's and VASP's sizes differed by over a quarter at 17 of 48 sites of Ni and 12 of 44 of Ir, against 4% of all others.", "At Mg, Ni1 and Ni2, a coarser mesh of k-points may change the gradient by up to a quarter, or by 0.04 × 10²¹ V/m² where it is small.", "Where the asymmetry is near 1, Vzz's sign and axis say little."]}, "run_times": {"this_property": ["Our DFT code, r²SCAN single point with electric field gradients, 2 runs (8 atoms): 16 s (1,728 k-points) and 25 s (3,888 k-points) on 16 vCPUs (AMD EPYC).", "Our DFT code, r²SCAN single point (8 atoms, 864 k-points): 36 s on 4 vCPUs (AMD EPYC).", "Together these used 13 vCPU-minutes."]}}